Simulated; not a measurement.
{"formula": "CrFe2Ir9", "space_group": "P4/mmm", "property": "electric field gradients and quadrupole couplings", "method": {"name": "r²SCAN", "program": "dft", "known_error": "These runs use the DFT code's usual PAW data, as the ground state did."}, "notes": ["The gradients are for atoms at rest. Vzz is the tensor's principal value of largest size. A coupling is the size of eQVzz/h, for the isotope's tabulated quadrupole moment Q (Stone, IAEA, INDC(NDS)-0833, 2021). A site's number counts its element's sites in the structure's order.", "Spin–orbit coupling is left out, which can move the gradients at and beside Ir. In our tests it moved some heavy elements' by next to nothing, and Bi's in Bi₂Se₃ by over half.", "The gradients are those of the magnetic state, whose order, uneven filling of the orbitals or slight distortion can give a site a gradient or an asymmetry that the structure's symmetry forbids. Where it makes a site's atoms differ, the largest is given. An NQR line leaves out the hyperfine field of that order, which would split it.", "The remaining notes are on the crystal's structure and ground state.", "r²SCAN puts the magnetic metals Cr, Fe and Co too low in energy beside many of their compounds, so one that has been made can seem unstable, most of all where that element is among its competing phases.", "r²SCAN can give a metal moments that are too large, or that the real one lacks, and can choose the wrong order."], "caution": "Some of these results are doubtful; see the notes after them.", "values": {"sites": {"Cr": {"Vzz_1e21_V_per_m2": -0.71, "asymmetry": 0.0, "isotope": "53Cr", "quadrupole_coupling_size_MHz": 2.58, "highest_NQR_line_MHz": 1.29}, "Fe": {"Vzz_1e21_V_per_m2": 0.15, "asymmetry": 0.0}, "Ir1": {"Vzz_1e21_V_per_m2": -6.78, "asymmetry": 0.0, "Vzz_axis": "along c", "isotope": "191Ir", "quadrupole_coupling_size_MHz": 134, "highest_NQR_line_MHz": 66.9}, "Ir2": {"Vzz_1e21_V_per_m2": -4.34, "asymmetry": 0.41, "Vzz_axis": "at right angles to c", "isotope": "191Ir", "quadrupole_coupling_size_MHz": 85.7, "highest_NQR_line_MHz": 44.0}, "Ir3": {"Vzz_1e21_V_per_m2": -5.98, "asymmetry": 0.0, "Vzz_axis": "along c", "isotope": "191Ir", "quadrupole_coupling_size_MHz": 118, "highest_NQR_line_MHz": 59.0}, "Ir4": {"Vzz_1e21_V_per_m2": -5.49, "asymmetry": 0.1, "Vzz_axis": "at right angles to c", "isotope": "191Ir", "quadrupole_coupling_size_MHz": 108, "highest_NQR_line_MHz": 54.3}}}, "structure": {"cell": {"a": 3.81, "c": 11.398}, "sites": [["Cr", "1a", 0, 0, 0], ["Fe", "2g", 0, 0, 0.3372], ["Ir", "1c", 0.5, 0.5, 0], ["Ir", "2e", 0, 0.5, 0.5], ["Ir", "2h", 0.5, 0.5, 0.3323], ["Ir", "4i", 0, 0.5, 0.1649]], "relaxed_in": "r²SCAN", "starting_structure": "a calculated one from the Alexandria database"}, "ground_state": {"method": "r²SCAN", "program": "dft", "energy_above_hull_meV_per_atom": 24, "magnetic_order": "antiferromagnetic"}, "notes_on_the_results": {"notes": ["At Ir2, a coarser mesh of k-points changes the gradient by 9%.", "At Ir4, a coarser mesh of k-points changes the gradient by 8%.", "By Löwdin's projections in the DFT code, Ir1's d orbitals hold 7.88 electrons, and dxy + dx²−y² − (dxz + dyz)/2 − dz² is +0.05, with z along the axis of Vzz; Ir3's d orbitals hold 7.96 electrons, and dxy + dx²−y² − (dxz + dyz)/2 − dz² is +0.09, with z along the axis of Vzz; Ir4's d orbitals hold 7.92 electrons, and dxy + dx²−y² − (dxz + dyz)/2 − dz² is +0.08, with z along the axis of Vzz. These counts move charge from anions to cations, so they compare only between sites with like neighbours, and to about 0.03 electron. A positive imbalance makes Vzz more positive, but uneven p orbitals, which aren't counted, often outweigh it.", "The gradient at Ir1, Ir2, Ir3 and Ir4 is less sure than the known error says.", "At Cr and Fe, a coarser mesh of k-points may change the gradient by up to a quarter, or by 0.04 × 10²¹ V/m² where it is small."]}, "run_times": {"this_property": ["r²SCAN single point with electric field gradients (24 atoms, 576 k-points, spin-polarised): 92 s on 16 vCPUs (Intel Xeon).", "r²SCAN single point with electric field gradients on a coarser k-mesh as a check (24 atoms, 324 k-points, spin-polarised): 4.7 min on 16 vCPUs (Intel Xeon).", "r²SCAN single point (24 atoms, 324 k-points, spin-polarised): 67 s on 16 vCPUs (AMD EPYC).", "Together these used 2.0 vCPU-hours."]}}